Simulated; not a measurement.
{"property": "adsorption energy", "adsorbate": "MeSH", "adsorbate_name": "methanethiol", "adsorbate_formula": "CH4S", "surface": "bare monoclinic HfO₂(-111)", "series": ["Adsorption of H2S and the thiols, RSH, on bare monoclinic HfO₂(-111), changing the group R", "Adsorption of MeSH on bare oxides, changing the oxide", "Adsorption of MeSH on monoclinic HfO₂(-111), changing how the surface is ended"], "definition": "The energy of the slab with one adsorbate, less those of the relaxed clean slab and the free adsorbate, so that a negative one means binding. It has no zero-point, thermal or spin–orbit term.", "method": "Plane-wave PAW DFT, with a dipole correction and Gaussian smearing of 0.01 eV, extrapolated to none. r²SCAN+rVV10 relaxed the slabs at a cutoff of 570 eV with the Γ point. rev-vdW-DF2, RPBE-D3, HSE06-D3 and ωB97M-V are self-consistent single points on those structures, at 510 eV (570 for ωB97M-V). D3 is the dftd3 library's, with zero damping for RPBE and Becke–Johnson damping for HSE06. The free adsorbate is in a box, at Γ. The DFT code's cutoffs are the middle of a smooth edge, and its single points have its search for lower electronic states. The slab's runs have no spin, and that with the adsorbate was tested for a magnetic state.", "slab": "The slab was cut from the bulk crystal, with 3 trilayers, of which the lowest is held. Its back is bare and relaxed. Its cell has 72 O and 36 Hf, and one adsorbate on one side, which is 0.76 per nm².", "search": "The learned potential PET-MAD with D3 proposed poses from 80 starts and 48 further moves, and a second search proposed other sites for a product. DFT took a few steps in 12 trials, and went on to relax 5. The search was for the whole molecule, and didn't look for its reactions, whose products may lie much lower. Starts were put in contact, so a barrier may lie between the gas and a structure here.", "known_errors": "Against 25 measured energies of small molecules on bare MgO, TiO₂ and ZnO, r²SCAN+rVV10 passed our check. It missed them by 0.12 eV on average (20% of their mean), always binding too strongly, and changes between like cases by 0.08 eV (23%). The other methods' errors in the energies were 9% in rev-vdW-DF2, 17% in RPBE-D3, 24% in HSE06-D3 and 19% in ωB97M-V. None of those adsorbates had S, so this case counts as unchecked. In 76 adsorptions of molecules on silicon and, less often, its oxide and nitride, mostly weak ones, the mean differences from our values corrected to CCSD(T) were 8% (0.05 eV) for r²SCAN+rVV10, 10% for rev-vdW-DF2, 12% for ωB97M-V, 15% for RPBE-D3 and 17% for HSE06-D3. In 70 random cases, two searches that were at least as thorough as this one differed by over 0.05 eV in five (by up to 1.2 eV, or about 50%), and in a sixth only one of them found a minimum with the molecule whole. So a lower structure is missed in a few per cent or more. In 25 cases, 1.3 to 2 times the area moved the energy by 0.02 eV on average (1%), and 0.19 at most. In 27 cases on nine crystalline faces, a slab half as thick again moved it by 0.01 eV on average (1%) and 0.08 at most, but on rutile TiO₂(110) the thickness moved it by up to 0.3 eV (12%).", "adsorption_energy_eV": {"r²SCAN+rVV10": -1.12, "rev-vdW-DF2": -0.99, "RPBE-D3": -0.94, "HSE06-D3": -1.17, "ωB97M-V": -1.09}, "agreement": "The 5 functionals agree on the sign. They span 0.23 eV, or 21% of r²SCAN+rVV10's value.", "lower_product_from_another_start": {"about": "So in r²SCAN+rVV10 the whole adsorbate is at best metastable. The barrier to this wasn't calculated and may be high, and other products may lie lower.", "binding": "It is split into CH3S (bonded to the surface's Hf) and H (bonded to the surface's O). Within the adsorbate 1 S–H bond opened.", "energy_from_the_same_zero_eV": {"r²SCAN+rVV10": -1.65, "rev-vdW-DF2": -1.37, "RPBE-D3": -1.19, "HSE06-D3": -1.75, "ωB97M-V": -1.7}}, "log10_of_the_desorption_rate_per_s": {"about": "Only an estimate, which takes the binding energy for the barrier. Its prefactor of 1e15 per second is assumed, and could be off by two or three powers of ten. Each 0.1 eV of error in the energy is about another, and r²SCAN+rVV10 mostly binds too strongly, so the true rate is probably higher, and may lie outside the range. A reaction may come first.", "150 °C": {"r²SCAN+rVV10": 2, "range_over_the_functionals": [1, 4]}, "300 °C": {"r²SCAN+rVV10": 5, "range_over_the_functionals": [5, 7]}}, "in_r²SCAN+rVV10": {"geometry": {"about": "A bond here is a distance within 0.4 Å of the sum of two covalent radii, or 0.3 Å with H.", "binding": "Its S is bonded to 1 Hf of the surface. It donates 1 hydrogen bond.", "bonds_to_the_surface": {"adsorbate S (which had bonds to 1 C and 1 H) to surface Hf (which had bonds to 6 O)": {"ang": [2.76], "bond_index_ICOBI": [0.39]}}, "hydrogen_bonds_ang": [{"adsorbate S–H···O": 1.87}], "height_of_its_lowest_S_over_the_outermost_O_ang": 1.55, "its_most_changed_bonds_free_and_adsorbed_ang": {"S–H": [[1.342, 1.377]], "C–H": [[1.088, 1.093], [1.087, 1.088], [1.088, 1.089]], "S–C": [[1.813, 1.813]]}, "angles_free_and_adsorbed_deg": {"at its bonded S": [[97.0], [97.5]]}, "largest_move_in_the_slab_but_for_H_ang": {"O": 0.16}, "shortest_distance_to_its_periodic_images_ang": 9.01}, "parts_of_the_energy_eV": {"straining_the_slab": 0.19, "straining_the_adsorbate": 0.05, "joining_the_two_in_those_shapes": -1.36}, "rVV10's_term_within_the_whole_eV": -0.28, "bader_charges_e": {"net_on_the_adsorbate's_atoms": 0.05, "at_its_closest_bonds_before_and_after": {"adsorbate S (which had bonds to 1 C and 1 H)": [0.02, -0.15], "surface Hf (which had bonds to 6 O)": [2.69, 2.68]}}, "dipole_of_the_free_adsorbate_debye": 1.59, "shift_of_the_vacuum_level_on_adsorption_eV": -0.31, "vibrations": {"about": "Harmonic and unscaled. The slab is fixed but for atoms bonded to the adsorbate (unless 6.5 or more times as heavy as their partner), so some modes are partly the slab's. The zero-point change is with all of it fixed. The adsorbed list has only modes with over 12% of their kinetic energy on the adsorbate. Modes against the surface are rough, and those under 100 cm⁻¹ aren't listed.", "free_per_cm": [3139, 3135, 3045, 2685, 1483, 1469, 1348, 1098, 976, 801, 710, 241], "adsorbed_per_cm": [3144, 3108, 3014, 2261, 1477, 1456, 1331, 1120, 962, 893, 723, 655, 218, 193, 181, 172, 156, 144, 133], "change_of_zero_point_energy_on_adsorption_eV": 0.05}, "other_relaxed_structures": [{"binding": "Its S is bonded to 1 Hf of the surface. It donates 1 hydrogen bond.", "closest_bonds": ["adsorbate S (which had bonds to 1 C and 1 H) to surface Hf (which had bonds to 6 O), 2.77 Å"], "energy_from_the_same_zero_eV": -1.08}], "structure": {"about": "In Å, from the slab's nearest atom, with z along the outward normal.", "cell_ang": [[11.87, 0.0, 0.0], [-4.945, 11.033, 0.0], [0.0, 0.0, 30.0]], "adsorbate": ["C 0.11 -3.44 1.90", "S -1.38 -2.46 1.54", "H 0.44 -3.26 2.92", "H -0.13 -4.49 1.76", "H 0.91 -3.15 1.21", "H -0.75 -1.33 1.09"], "nearest_atoms_of_the_slab": ["O 0.00 0.00 0.00", "O -2.71 -0.85 -0.55", "O -0.07 -2.40 -1.30", "Hf -2.09 -2.98 -1.08", "O -0.84 -4.73 -0.93", "Hf 1.06 -4.20 -1.47", "O 2.92 -4.60 -0.56", "Hf -1.49 0.96 -0.93", "Hf 1.13 -0.75 -1.47", "O -0.61 -7.27 0.00", "O -3.29 -4.56 -0.45", "O 2.97 -0.84 -0.45", "O 2.30 -2.63 -2.16", "Hf -2.13 -6.41 -0.91", "Hf 4.14 -2.73 -0.91"]}}, "orbital_levels_from_the_vacuum_eV": {"about": "A thin slab's edges differ from a thick crystal's, and may be those of either face. An empty level within 1.2 eV of the vacuum is left out.", "r²SCAN+rVV10": {"clean_slab_over_the_whole_zone": {"highest_filled": -6.84, "lowest_empty": -2.36}, "free_adsorbate": {"highest_filled": -5.79}, "clean_slab_on_the_mesh": {"highest_filled": -6.86, "lowest_empty": -2.3}, "with_the_adsorbate_on_the_mesh": {"highest_filled": -6.56, "lowest_empty": -2.01, "shares_of_those_on_the_adsorbate": [0.0, 0.01]}}, "HSE06": {"clean_slab_over_the_whole_zone": {"highest_filled": -7.52, "lowest_empty": -1.91}, "free_adsorbate": {"highest_filled": -6.43}, "with_the_adsorbate_on_the_mesh": {"highest_filled": -7.24, "lowest_empty": -1.59, "shares_of_those_on_the_adsorbate": [0.0, 0.07]}}}, "runs_below": "They are those on the slab with its adsorbate, and any that ran out of memory. The references' had like inputs, and are left out with their warnings. The first steps were stopped after six on purpose, which the DFT code can call a failure.", "run_times": ["search for poses with the learned potential PET-MAD-S 1.6.0 and D3 (114 atoms): 1,619 s on 16 vCPUs (Intel Xeon).", "r²SCAN+rVV10 first steps from several poses in the DFT code, 4 runs (114 atoms): 376 to 688 s each on 8 vCPUs (AMD EPYC, Intel Xeon).", "r²SCAN+rVV10 relaxation, 5 runs (114 atoms): 126 to 502 s each on 8 vCPUs (AMD EPYC, Intel Xeon).", "relaxations with a learned potential, and not DFT (114 atoms): 29 s on one shared H100.", "r²SCAN+rVV10 forces at displaced structures, for vibrations, in the DFT code (114 atoms): 2,199 s on 8 vCPUs (AMD EPYC).", "run in the DFT code that needed more memory, 5 runs: 274 to 1,306 s each on 8 vCPUs (AMD EPYC, Intel Xeon).", "r²SCAN+rVV10 single point, 3 runs (114 atoms): 139 to 291 s each on 16 vCPUs (AMD EPYC, Intel Xeon).", "rev-vdW-DF2 and RPBE single points, 2 runs (114 atoms): 86 to 118 s each on 8 vCPUs (AMD EPYC, Intel Xeon).", "HSE06 single point, 2 runs (114 atoms): 1,534 to 1,578 s each on 8 vCPUs (Intel Xeon).", "ωB97M-V single point, 2 runs (114 atoms): 1,598 to 1,786 s each on 16 vCPUs (AMD EPYC, Intel Xeon)."]}